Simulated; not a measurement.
{"film": "Co", "face": "Co(0001)", "precursor": "CoCp(CO)2", "co_reactants": ["(CH3)2NNH2"], "abbreviations": {"CpH": "cyclopentadiene, C5H6", "Cp": "cyclopentadienyl, C5H5"}, "about": "A calculated cycle of thermal atomic layer deposition (ALD), in growth on one face of the film itself, so it says nothing of nucleation on another material. Its values are calculated, and use a measurement only where they say so. The precursor and the process may never have been tried, and volatility wasn't calculated. * marks an adsorbed species, (g) a gas and (s) a solid. Formulas show which atoms are joined, and no multiple bonds.", "caveat": "In rev-vdW-DF2's tests of this slab with Cl, CO and an adatom, a finer k-mesh than the energies' moved an energy of adsorption by up to 0.02 eV (1.2%), a wider cell (where the site was the same) by 0.01 eV (0.7%), and more held layers by 0.02 eV (0.9%), where the percentages are of those energies' mean size. r²SCAN+rVV10 makes the clean slab a stronger magnet than rev-vdW-DF2 does (1.80 μB an atom against 1.67), and can stand apart on it: counted from CH₄ and H₂, it puts a C atom 0.67 eV higher, against at most 0.13 on the pure metals without spin.", "series": ["Thermal ALD on Co(0001) with (CH3)2NNH2, in which the metal's precursor changes", "Thermal ALD on Co(0001) from CoCp(CO)2, in which the co-reactant changes", "Thermal ALD from CoCp(CO)2 and (CH3)2NNH2, in which the film or its face changes"], "conditions": "CoCp(CO)2 at 10 Pa for 2 s, then (CH3)2NNH2 at 100 Pa for 10 s, each followed by 5 s in vacuum.", "method": {"slab": "The slab was cut from the crystal at rev-vdW-DF2's lattice (a = 2.478, c = 4.003 Å), and is 6.0 Å thick, with its lowest 50% of atoms held. It's a magnet in rev-vdW-DF2, with up to 1.7 μB on an atom, and the learned potentials that proposed its structures take no spin.", "dft": "Plane-wave PAW DFT in our DFT code. Each adsorbed fragment and each step was calculated alone on a slab about 11 to 14 Å wide. Learned potentials proposed poses and paths, and rev-vdW-DF2 gave the structures and the adsorbates' harmonic vibrations. r²SCAN+rVV10, optB88-vdW and RPBE are single points on those. optB88-vdW is close kin to rev-vdW-DF2, so their agreement shows little. RPBE has no dispersion, and can leave a molecule unbound on those structures, which acts as a false barrier to its landing, so its kinetics means little for bulky precursors.", "network": "The steps were listed by rule: the loss of each ligand, the scissions of small fragments, chosen transfers of H and of ligands, and the ways to volatile products. A step outside that list may be faster. A metal complex or silane that any of our cycles doses is taken only in the pose in which it lands, even where a step makes it on the face. Some have a form that is lower by 0.2 to about 2 eV, so such a step can be far too slow. A larger ligand breaks down only by the one or two routes that a rough search with the learned potential PET-MAD found easiest, and takes H in one order. That choice matters: for one Ru precursor, adding other cycles' carbon fragments cut the growth 7 to 600 times, and the precursor's own deposition thousands of times.", "rates": "Harmonic transition-state theory, on the adsorbates' own modes less a saddle's lowest, with those under 50 cm⁻¹ raised to that, and ideal gases with their full entropy. There's no tunnelling, and equivalent paths count once. Diffusion and a molecule's landing in its adsorbed state are assumed to have no barrier. An atom joins or leaves a solid, with no barrier, as a bare adatom. On a flat face a lone one usually lies well above the solid, so the last ligand may leave more easily at a real step or island. A metal atom can also do so with one of the face's O, as at a kink, and in a further run with one halogen. Either can give etching, which may or may not be real. Where DFT's layers of a compound film's own elements, or of Al or Zn, gather into islands, atoms also pass straight between those and the solids, which can speed etching as well as growth, though a step's values are a lone adatom's. Other atoms first have to leave theirs.", "simulation": "Our own mean-field rate equations, with 15 sites a nm² and nothing fitted to measurements, ran from the clean face for up to 100 cycles. Residues can go on building up for thousands, so even a growth that isn't marked as still changing may later fall, or stop. By-products never return, one with a metal, Si or B but no C or H leaves no faster than its vapour pressure in that functional allows (where it isn't also a reactant, and the calculated solids and 100 Pa of O2 can make it up; RPBE's is often many powers of ten above the others', and can give false etching), and the face keeps its structure. In a cycle, residues stay on top and block the face, and a solid that their chemical potentials favour is only noted. The precursor was also run by itself, on the steps that all its cycles on this face share, and once more with its metal's carbides, nitrides, oxides and phosphides free to grow and one atomic layer of the film within reach. Any carbon of its own can also become graphite, with no barrier, in a third such run, and in no other. In those three its own O, and its N except on a nitride, are crowded as its other fragments are. No other solid has a surface of its own, so the model can miss the growth of an oxide that ends a real window. The cycles ended sooner only where they repeated exactly, or were very slow to integrate. Any others are marked as still changing if their deposit varied by over 5% plus 0.005 atoms a nm² in the last 30, unless they swing. A swing's mean can depend on the time steps. Bare foreign adatoms that are under 1e-20 a site name no solid, unless the face also holds islands of them, or bare carbon chains.", "crowding": "A fragment's binding weakens as in DFT's layers of it, or of one with the same two or more atoms other than H, and steeply beyond the densest, which a small cell can make too sharp for a large ligand. Any other, and NH3, is raised by the layer's spreading pressure times its van der Waals footprint, and if it's volatile by at most its binding. Any attraction in DFT's layers is left out, unless single atoms gather into islands. A gas with a calculated vapour pressure counts as volatile above 1e-4 Pa, a sharp switch that can itself start or stop the growth. Only this cycle's own layers lend their curves, so another cycle on this face may crowd the same fragment differently. A molecule that may lie on top of the layer takes almost no room, so one that evaporates slowly can pile up past a layer. A metal complex's saddle is raised as its reactants are, and any other by the mean of its two sides. There are no hydrogen bonds between unlike species, so NH3 and H2O are hindered too much. In 5678 of our rev-vdW-DF2 calculations of a fragment or a saddle in a layer of another, made after this rule was chosen, the mean rise was 0.52 eV, and 0.80 eV by this rule, whose mean error was 0.50 eV (77% of the rises' mean size). 40% of those layers were of O, CO, Cl or F, and 75% on pure metals. A full layer can jam, since a step's products need their whole size in it, which can give a false lack of growth. Growth can be very sensitive to those sizes: making one residue 7% smaller cut one cycle's a hundredfold, and giving fragments that differ only in H their own sizes, in place of one, moved some onsets by over 200 K, in several functionals alike. The model also assumes that H crowds only H, that bare metal atoms crowd only each other, that a co-reactant's own O, N, halogen, Si, B, Al or Zn species crowd only each other (but for O beside a halide or oxide precursor), and that all the rest crowd each other. In DFT's layers those groups do crowd each other. The assumption stands in for a real layer's defects and for reactions on top of it, so the groups' amounts can add up to more than a real face holds. One further run has a single group. Where a layer was calculated in two cells, and its lone fragment binds more strongly in the wider one than in the narrower, that gain is left out, as is any smaller repulsion."}, "checks_against_measurements": ["This model missed our pass mark against published processes (70% of each outcome right, and temperatures within 50 K, better than guessing their median and 75% in order). So did an earlier version, whose cases guided its changes. It ran at its own doses, on flat faces, and is fitted to no case, but wasn't built blind to any. Growth counted, self-limited or not, at any temperature that the paper tried, unless one foreign solid stayed favoured. The figures are rev-vdW-DF2's. Its new cases are too few for a pass. Of 6 processes that grew the metal, it grew it in 3, but all of those are just old cases with one more dose. In 6 that grew an oxide or a nitride, it grew no metal, but nothing else either. For 7 precursors, its temperatures of decomposition were a mean 219 K from the published ones (42% of the absolute temperature; +162 K with its sign), or 120 K (23%; +40 K) if their carbon can become graphite, against 85 K for guessing their median. Many of the published ones are only upper bounds, and one is disputed. On the old cases, which are no test of the changes, it grew the metal in 19 of the 24 that did (RPBE in 4, and rev-vdW-DF2 in 2 if every adsorbate crowds every other), and wrongly in 3 of the 11 that didn't. It was off by 78 K (16%; +58 K) in 18 lowest reported temperatures of growth, against 47 K for guessing, and by 267 K (50%; +255 K) in 8 of decomposition, or 126 K (24%; +37 K) with graphite, against 86 K. Temperatures outside 50 to 650 °C count as those ends, and without graphite 9 of the 15 precursors didn't decompose below 650 °C. Most of the processes that grew the metal burn the ligands of Ru, Rh or Ir, and none confirms the model's growth from a chloride, or of a silicide or an aluminide.", "The model also missed our pass mark on published processes for Co, Cu, Ni, Pt, W and four nitrides, with no silicide or aluminide among them. They were listed beforehand, but the model was then changed after runs on closely related cycles, and a few weren't calculated. In rev-vdW-DF2 it grew the metal in 13 of 15 that did (7 if every adsorbate crowds every other, and 4 in RPBE), though two of those were only a Cu precursor's own decomposition. The count stayed at 13 until more of nitrogen's steps were added, which made it 14, but that came after these results had been seen, so the gain is no test. It grew the metal in just 2 of 12 more that had been set aside as poorer tests. It grew a conducting nitride in 2 of 10 that did, and only from 450 °C. Of 28 that gave an oxide, another nitride or nothing, it wrongly grew the conductor in 11 (4 with that crowding), and nothing in 14. With O₂ or O₃ as the only co-reactant, all 12 processes of Co, Cu, Ni and W really gave oxides, but it gave the metal in 7. It was off by a mean 122 K (23% of the absolute temperature; +89 K with its sign) in 11 lowest reported temperatures of growth, most of all on the nitrides, against 79 K for guessing their median. In 11 temperatures of decomposition, many only bounds and none on Cu or Ni, it was off by 264 K (51%; +264 K), or 135 K (26%; +84 K) with graphite, against 66 K. Those figures count as 650 °C the 2 that didn't grow below that, and the 7 that didn't decompose (1 with graphite).", "Against the tabulated enthalpies of 26 whole reactions of 12 precursors (halides, carbonyls and RuO₄), for each molecule of precursor, the mean absolute error was 1.57 eV (47% of the mean size) in rev-vdW-DF2, 1.59 (47%) in r²SCAN+rVV10, 1.94 (57%) in optB88-vdW and 1.76 (52%) in RPBE. Every one was too far uphill in every method, so the methods' spread doesn't show this error. VASP repeated three of them in all but RPBE, and was a further 0.05 to 0.36 eV uphill (2% to 13% of the error). In rev-vdW-DF2, 93 differences between them of over 0.3 eV (5.1 on average) were 15% off, and 95% had the right sign. So rev-vdW-DF2 missed our pass mark (0.5 eV and 15%). For 3 that burn two precursors' ligands, the mean absolute error was 5.53 eV (8.9% of the mean size) in rev-vdW-DF2, 4.46 (7.1%) in r²SCAN+rVV10, 5.67 (9.1%) in optB88-vdW and 4.88 (7.8%) in RPBE. So rev-vdW-DF2 missed our pass mark (the same).", "Against 15 barriers of small molecules on Ru, Rh, Ir and NiAl, derived from measurements (three are those of functionals that match molecular beams, one of them RPBE), the mean absolute error was 0.41 eV (46% of the mean size) in rev-vdW-DF2, 0.50 (55%) in r²SCAN+rVV10, 0.35 (39%) in optB88-vdW and 0.16 (18%) in RPBE. On average rev-vdW-DF2 put the 7 from the gas 0.56 eV (77%) too low, the 5 splittings on the surface 0.29 eV (31%) too low and the 3 recombinations 0.28 eV (22%) too high. In rev-vdW-DF2, 29 differences between them of over 0.2 eV (0.87 on average) were 58% off, and 86% had the right sign. So rev-vdW-DF2 missed our pass mark (0.2 eV and 25%, with differences under 50% off and 85% right in sign). RPBE met it. Trends between faces are barely tested. No measured case had a halogen, a precursor or a large ligand, or was on Mo or a silicide.", "Against 9 binding energies of H, O and small molecules on Ru, Rh and Ir, derived from measurements, the mean absolute error was 0.33 eV (29% of the mean size) in rev-vdW-DF2, 0.49 (43%) in r²SCAN+rVV10, 0.33 (29%) in optB88-vdW and 0.29 (25%) in RPBE. In rev-vdW-DF2, all of them were too strong. RPBE's error is mostly that of NH₃ and two alkanes, which it binds too weakly or not at all. In rev-vdW-DF2, 7 differences between them of over 0.2 eV (0.61 on average) were 25% off, and 100% had the right sign. So rev-vdW-DF2 missed our pass mark (0.2 eV and 25%, with differences under 50% off and 85% right in sign). Trends between faces are barely tested. No measured case had a halogen, a precursor or a large ligand, or was on Mo or a compound."], "this_network": {"fragments": 97, "steps": {"with a saddle": 146, "with no saddle on their lowest proposed path": 2, "with an estimated top": 4, "left out for want of a value": 1}, "layers": 18, "left_out": ["CH3NH2* → CH3* + NH2*"]}, "how_steps_are_given": "Each functional's list is the reaction energy and the barrier (electronic, in eV), and log10 of the rate constant per second at 200, 300 and 400 °C. All are for the bare face, and count from reactants that lie apart, so crowding changes them. A rate is the constant times each reactant's coverage, and a landing's is for one site at its dose's pressure. The bonds and the prefactor are rev-vdW-DF2's, and the prefactor goes with the electronic barrier at 300 °C. The lists of fastest steps rank only scissions, chosen transfers and desorption, and not additions or most other reverse steps, which may be faster.", "cycle": {"simulation": "rev-vdW-DF2's at 400 °C", "outcome": "no growth of Co, with solid C favoured", "route": "A closed route for one unit of film, which doesn't run at any useful rate. It's pieced together from the commonest steps in any of that simulation's cycles, with a preference for taking up a co-reactant and for ordinary by-products.", "net": {"reaction": "CoCp(CO)2(g) + 1/6 (CH3)2NNH2(g) → Co(s) + CpH(g) + 1/3 HCN(g) + 2 CO(g)", "electronic energy, and free energy at 200, 300 and 400 °C with each gas at 1 bar, in eV": {"rev-vdW-DF2": [2.26, 0.54, 0.21, -0.1], "r²SCAN+rVV10": [2.25, 0.53, 0.21, -0.11], "optB88-vdW": [2.14, 0.42, 0.1, -0.22], "RPBE": [1.9, 0.18, -0.15, -0.46]}, "agreement": "The functionals disagree on the sign at 300 °C, where they differ by up to 0.36 eV, or 215% of its mean size.", "by_other_methods": {"about": "Enthalpy at 298 K, partly from measurement. The gases and the solid's free atoms are in each method, in Gaussians, with rev-vdW-DF2's vibrations. The atoms condense by their elements' measured enthalpies of sublimation (CRC Handbook, 2000), and a compound forms from its elements in rev-vdW-DF2. It has no spin–orbit coupling, whose lowering of a heavy atom would put deposition further downhill. No rate or simulation uses it. Against the tabulated enthalpies of 12 reductions of gaseous halides and oxides by H₂, the mean absolute error was 0.46 eV (20% of the mean size) in ωB97M-V, 0.55 (23%) in ωB97M(2) and 0.35 (15%) in CCSD(T). So ωB97M-V missed our pass mark (0.5 eV and 15%). On the 26 reactions by which the slabs' methods were checked, the mean absolute error was 0.72 eV (21% of the mean size) in ωB97M-V, 0.85 (25%) in ωB97M(2) and 0.32 (9.4%) in CCSD(T). On the 3 that burn ligands, the mean absolute error was 1.68 eV (2.7% of the mean size) in ωB97M-V, 1.68 (2.7%) in ωB97M(2) and 0.32 (2.1%) in CCSD(T) (on the 1 that gave a value). No scored case had Rh or Ir. The double hybrid ωB97M(2) can break down on Ni and Co complexes: it gives 4.0 eV for Ni(CO)4 → Ni + 4 CO, over twice CCSD(T)'s 1.9. No scored case had Co.", "enthalpy_at_25_°C_eV": {"ωB97M-V": 0.23, "ωB97M(2)": 3.3}}}, "doses": [{"dose": "CoCp(CO)2", "sum": "CoCp(CO)2(g) + CCHCC* → Co(s) + CpH(g) + 2 CO(g) + 4 C*", "steps": [{"step": "CoCp(CO)2(g) → CoCp(CO)2*", "rev-vdW-DF2": [-2.57, 0.0, 3.8, 3.7, 3.7], "r²SCAN+rVV10": [-2.7, 0.0, 3.8, 3.7, 3.7], "optB88-vdW": [-2.45, 0.0, 3.8, 3.7, 3.7], "RPBE": [-0.46, 0.0, 2.6, 1.9, 1.4]}, {"step": "CoCp(CO)2* → CoCp(CO)* + CO*", "rev-vdW-DF2": [-0.28, 0.16, 11.4, 11.7, 11.9], "r²SCAN+rVV10": [-0.15, 0.21, 10.9, 11.3, 11.5], "optB88-vdW": [-0.33, 0.13, 11.7, 12.0, 12.1], "RPBE": [-0.56, 0.12, 11.9, 12.1, 12.2], "bonds_at_the_saddle": "Co–C 2.24 Å", "log10_prefactor": 13.1}, {"step": "CoCp(CO)* → Co(Cp)* + CO*", "rev-vdW-DF2": [0.2, 0.35, 9.2, 9.9, 10.4], "r²SCAN+rVV10": [0.2, 0.41, 8.5, 9.3, 9.9], "optB88-vdW": [0.16, 0.29, 9.8, 10.4, 10.8], "RPBE": [0.03, 0.27, 10.1, 10.6, 11.0], "bonds_at_the_saddle": "Co–C 2.51 Å", "log10_prefactor": 13.0}, {"step": "Co(Cp)* → Co* + (Cp)*", "rev-vdW-DF2": [0.11, 0.52, 7.3, 8.1, 8.6], "r²SCAN+rVV10": [0.1, 0.55, 7.0, 7.9, 8.5], "optB88-vdW": [0.24, 0.66, 5.8, 6.9, 7.6], "RPBE": [0.72, -0.3, 1.8, 3.3], "bonds_at_the_saddle": "Co–C 2.63 Å", "log10_prefactor": 12.6}, {"step": "CCHCC* → CHC* + C2*", "rev-vdW-DF2": [0.23, 1.18, 1.1, 3.3, 4.8], "r²SCAN+rVV10": [0.07, 1.17, 1.2, 3.4, 4.9], "optB88-vdW": [0.24, 1.2, 0.9, 3.1, 4.6], "RPBE": [0.28, 1.25, 0.4, 2.7, 4.3], "bonds_at_the_saddle": "C–C 1.99 Å", "log10_prefactor": 13.7}, {"step": "CHC* → C2* + H*", "rev-vdW-DF2": [0.48, 1.22, 1.7, 3.8, 5.3], "r²SCAN+rVV10": [0.34, 1.28, 1.1, 3.3, 4.9], "optB88-vdW": [0.49, 1.25, 1.4, 3.5, 5.1], "RPBE": [0.53, 1.31, 0.8, 3.1, 4.7], "bonds_at_the_saddle": "C–H 1.69 Å", "log10_prefactor": 14.6}, {"step": "(Cp)* + H* → CpH*", "rev-vdW-DF2": [0.6, 0.84, 3.9, 5.5, 6.6], "r²SCAN+rVV10": [0.61, 0.91, 3.1, 4.8, 6.0], "optB88-vdW": [0.55, 0.88, 3.5, 5.1, 6.3], "RPBE": [0.48, 0.85, 3.7, 5.3, 6.5], "bonds_at_the_saddle": "C–H 1.42 Å", "log10_prefactor": 12.8}, {"step": "CpH* → CpH(g)", "rev-vdW-DF2": [1.7, 1.7, -0.3, 2.8, 4.9], "r²SCAN+rVV10": [1.83, 1.83, -1.7, 1.6, 3.9], "optB88-vdW": [1.56, 1.56, 1.2, 4.0, 6.0], "RPBE": [0.16, 0.16, 13.0, 13.1, 13.1], "log10_prefactor": 17.7}, {"step": "C2* → 2 C*", "times": "2", "rev-vdW-DF2": [0.29, 1.45, -2.0, 0.7, 2.5], "r²SCAN+rVV10": [1.29, 2.15, -9.4, -5.5, -2.7], "optB88-vdW": [0.31, 1.49, -2.4, 0.3, 2.2], "RPBE": [0.58, 1.64, -4.0, -1.0, 1.1], "bonds_at_the_saddle": "C–C 1.90 Å", "log10_prefactor": 13.4}, {"step": "CO* → CO(g)", "times": "2", "rev-vdW-DF2": [1.79, 1.79, -2.8, 0.4, 2.6], "r²SCAN+rVV10": [1.69, 1.69, -1.8, 1.2, 3.3], "optB88-vdW": [1.71, 1.71, -2.0, 1.0, 3.2], "RPBE": [1.22, 1.22, 3.2, 5.3, 6.8], "log10_prefactor": 16.1}, {"step": "Co* → Co(s)", "reaction_energy_eV": {"rev-vdW-DF2": -1.03, "r²SCAN+rVV10": -0.95, "optB88-vdW": -0.98, "RPBE": -0.94}}]}, {"dose": "(CH3)2NNH2", "sum": "1/6 (CH3)2NNH2(g) + 4 C* → CCHCC* + 1/3 HCN(g)", "steps": [{"step": "(CH3)2NNH2(g) → (CH3)2NNH2*", "times": "1/6", "rev-vdW-DF2": [-1.32, 0.0, 5.0, 5.0, 4.9], "r²SCAN+rVV10": [-1.51, 0.0, 5.0, 5.0, 4.9], "optB88-vdW": [-1.35, 0.0, 5.0, 5.0, 4.9], "RPBE": [-0.09, 0.0, 0.5, 0.5, 0.6]}, {"step": "(CH3)2NNH2* → CH3N(CH2)NH2* + H*", "times": "1/6", "rev-vdW-DF2": [-0.16, 0.79, 5.8, 7.0, 7.9], "r²SCAN+rVV10": [-0.15, 0.89, 4.7, 6.1, 7.1], "optB88-vdW": [-0.04, 0.89, 4.7, 6.1, 7.1], "RPBE": [0.13, 1.0, 3.5, 5.2, 6.3], "bonds_at_the_saddle": "C–H 1.50 Å", "log10_prefactor": 13.9}, {"step": "CH3N(CH2)NH2* → CH3N(CH)NH2* + H*", "times": "1/6", "rev-vdW-DF2": [-0.12, 0.51, 9.1, 9.9, 10.4], "r²SCAN+rVV10": [-0.09, 0.59, 8.3, 9.2, 9.8], "optB88-vdW": [-0.04, 0.6, 8.2, 9.1, 9.7], "RPBE": [-0.02, 0.61, 8.1, 9.0, 9.7], "bonds_at_the_saddle": "C–H 1.63 Å", "log10_prefactor": 14.3}, {"step": "CH3N(CH)NH2* → CH3NCH* + NH2*", "times": "1/6", "rev-vdW-DF2": [-1.55, 0.43, 9.4, 10.1, 10.6], "r²SCAN+rVV10": [-1.66, 0.62, 7.4, 8.4, 9.2], "optB88-vdW": [-1.62, 0.34, 10.3, 10.8, 11.2], "RPBE": [-1.59, 0.4, 9.7, 10.4, 10.9], "bonds_at_the_saddle": "N–N 1.87 Å", "log10_prefactor": 13.9}, {"step": "CH3NCH* → CH3N* + CH*", "times": "1/6", "rev-vdW-DF2": [-0.42, 0.9, 4.0, 5.6, 6.7], "r²SCAN+rVV10": [-0.02, 1.06, 2.3, 4.2, 5.6], "optB88-vdW": [-0.42, 0.93, 3.7, 5.4, 6.5], "RPBE": [-0.27, 1.03, 2.6, 4.5, 5.8], "bonds_at_the_saddle": "C–N 1.93 Å", "log10_prefactor": 13.5}, {"step": "CH3N* → CH2N* + H*", "times": "1/6", "rev-vdW-DF2": [0.08, 0.71, 6.3, 7.4, 8.2], "r²SCAN+rVV10": [-0.07, 0.63, 7.2, 8.2, 8.8], "optB88-vdW": [0.14, 0.8, 5.4, 6.6, 7.5], "RPBE": [0.23, 0.87, 4.6, 6.0, 7.0], "bonds_at_the_saddle": "C–H 1.50 Å", "log10_prefactor": 13.7}, {"step": "CH2N* → HCN* + H*", "times": "1/6", "rev-vdW-DF2": [-0.21, 0.81, 6.0, 7.3, 8.2], "r²SCAN+rVV10": [-0.38, 0.88, 5.3, 6.7, 7.7], "optB88-vdW": [-0.11, 0.9, 5.1, 6.5, 7.5], "RPBE": [-0.08, 0.93, 4.8, 6.3, 7.3], "bonds_at_the_saddle": "C–H 1.55 Å", "log10_prefactor": 14.4}, {"step": "NH2* → NH* + H*", "times": "1/6", "rev-vdW-DF2": [-0.47, 0.68, 7.5, 8.5, 9.1], "r²SCAN+rVV10": [-0.31, 0.76, 6.7, 7.8, 8.5], "optB88-vdW": [-0.42, 0.76, 6.6, 7.7, 8.5], "RPBE": [-0.29, 0.81, 6.1, 7.3, 8.1], "bonds_at_the_saddle": "N–H 1.35 Å", "log10_prefactor": 14.4}, {"step": "CH* → C* + H*", "times": "1/6", "rev-vdW-DF2": [0.28, 1.03, 3.3, 5.1, 6.3], "r²SCAN+rVV10": [0.4, 1.22, 1.3, 3.4, 4.9], "optB88-vdW": [0.33, 1.09, 2.7, 4.5, 5.9], "RPBE": [0.44, 1.2, 1.6, 3.6, 5.1], "bonds_at_the_saddle": "C–H 1.66 Å", "log10_prefactor": 14.2}, {"step": "NH* → H* + N*", "times": "1/6", "rev-vdW-DF2": [0.06, 1.19, 2.1, 4.1, 5.5], "r²SCAN+rVV10": [0.38, 1.5, -1.3, 1.3, 3.1], "optB88-vdW": [0.1, 1.6, 3.6, 5.1], "RPBE": [0.2, 1.3, 0.8, 3.0, 4.6], "bonds_at_the_saddle": "N–H 1.49 Å", "log10_prefactor": 14.5}, {"step": "2 C* → C2*", "times": "2", "rev-vdW-DF2": [-0.29, 1.16, 1.1, 3.2, 4.8], "r²SCAN+rVV10": [-1.29, 0.87, 4.3, 5.9, 7.0], "optB88-vdW": [-0.31, 1.18, 0.9, 3.1, 4.6], "RPBE": [-0.58, 1.06, 2.2, 4.2, 5.5], "bonds_at_the_saddle": "C–C 1.90 Å", "log10_prefactor": 13.5}, {"step": "C2* + H* → CHC*", "rev-vdW-DF2": [-0.48, 0.74, 5.9, 7.3, 8.3], "r²SCAN+rVV10": [-0.34, 0.94, 3.8, 5.6, 6.8], "optB88-vdW": [-0.49, 0.76, 5.7, 7.1, 8.1], "RPBE": [-0.53, 0.78, 5.5, 7.0, 8.0], "bonds_at_the_saddle": "C–H 1.69 Å", "log10_prefactor": 13.9}, {"step": "CHC* + C2* → CCHCC*", "rev-vdW-DF2": [-0.23, 0.95, 2.9, 4.7, 5.9], "r²SCAN+rVV10": [-0.07, 1.1, 1.3, 3.3, 4.8], "optB88-vdW": [-0.24, 0.97, 2.7, 4.5, 5.8], "RPBE": [-0.28, 0.98, 2.6, 4.4, 5.7], "bonds_at_the_saddle": "C–C 1.99 Å", "log10_prefactor": 13.0}, {"step": "C* + N* → CN*", "times": "1/6", "rev-vdW-DF2": [-0.22, 1.63, -3.7, -0.7, 1.4], "r²SCAN+rVV10": [1.17, 1.2, 3.4, 4.9], "optB88-vdW": [-0.25, 1.64, -3.8, -0.8, 1.4], "RPBE": [-0.56, 1.47, -2.0, 0.7, 2.6], "bonds_at_the_saddle": "C–N 1.82 Å", "log10_prefactor": 13.6}, {"step": "CN* + H* → HCN*", "times": "1/6", "rev-vdW-DF2": [-0.03, 0.89, 4.2, 5.9, 7.0], "r²SCAN+rVV10": [0.04, 1.07, 2.4, 4.3, 5.7], "optB88-vdW": [-0.03, 0.91, 4.0, 5.7, 6.9], "RPBE": [-0.04, 0.91, 4.0, 5.7, 6.9], "bonds_at_the_saddle": "C–H 1.60 Å", "log10_prefactor": 13.7}, {"step": "HCN* → HCN(g)", "times": "1/3", "rev-vdW-DF2": [1.91, 1.91, -3.1, 0.4, 2.8], "r²SCAN+rVV10": [2.08, 2.08, -4.9, -1.1, 1.5], "optB88-vdW": [1.76, 1.76, -1.4, 1.7, 3.9], "RPBE": [1.01, 1.01, 6.5, 8.3, 9.5], "log10_prefactor": 17.2}]}]}, "competing_reactions": {"fastest_steps_of_each_reactant_and_ligand": {"CoCp(CO)2*": [{"step": "CoCp(CO)2* → CoCp(CO)* + CO*", "values": "as above"}, {"step": "CoCp(CO)2* → Co(cyclo[CCHCHCHCH])(CO)2* + H*", "rev-vdW-DF2": [-0.09, 0.84, 5.9, 7.3, 8.2], "r²SCAN+rVV10": [-0.01, 0.93, 5.1, 6.5, 7.6], "optB88-vdW": [0.01, 0.95, 4.8, 6.3, 7.4], "RPBE": [0.47, 1.12, 3.0, 4.9, 6.1], "bonds_at_the_saddle": "C–H 1.59 Å", "log10_prefactor": 14.7}, {"step": "CoCp(CO)2* → Co(CO)2* + (Cp)*", "note": "Its top isn't a converged saddle, but is held where a learned potential's was.", "rev-vdW-DF2": [-0.07, 1.1, 3.2, 4.6], "r²SCAN+rVV10": [0.06, 1.29, 0.4, 2.6, 4.2], "optB88-vdW": [-0.01, 1.28, 0.5, 2.7, 4.3], "RPBE": [0.21, 1.73, -4.3, -1.2, 0.9], "log10_prefactor": 13.9}, {"step": "CoCp(CO)2* → CoCp(CO)2(g)", "rev-vdW-DF2": [2.57, 2.57, -8.3, -3.6, -0.3], "r²SCAN+rVV10": [2.7, 2.7, -9.7, -4.7, -1.3], "optB88-vdW": [2.45, 2.45, -7.0, -2.5, 0.6], "RPBE": [0.46, 0.46, 13.0, 13.1, 13.1], "log10_prefactor": 19.0}], "(CH3)2NNH2*": [{"step": "(CH3)2NNH2* → CH3N(CH2)NH2* + H*", "values": "as above"}, {"step": "(CH3)2NNH2* → (CH3)2NNH2(g)", "rev-vdW-DF2": [1.32, 1.32, 4.5, 6.8, 8.3], "r²SCAN+rVV10": [1.51, 1.51, 2.5, 5.1, 6.9], "optB88-vdW": [1.35, 1.35, 4.2, 6.5, 8.1], "RPBE": [0.09, 0.09, 13.0, 13.1, 13.1], "log10_prefactor": 18.3}], "(Cp)*": [{"step": "(Cp)* → CHCHCHCHCH*", "rev-vdW-DF2": [0.26, 0.79, 4.8, 6.2, 7.1], "r²SCAN+rVV10": [0.16, 0.94, 3.3, 4.9, 6.0], "optB88-vdW": [0.36, 0.86, 4.1, 5.6, 6.6], "RPBE": [0.47, 0.93, 3.3, 4.9, 6.1], "bonds_at_the_saddle": "C–C 2.02 Å", "log10_prefactor": 13.1}, {"step": "(Cp)* → cyclo[CCHCHCHCH]* + H*", "rev-vdW-DF2": [0.62, 1.12, 3.0, 4.9, 6.2], "r²SCAN+rVV10": [0.69, 1.36, 0.4, 2.7, 4.4], "optB88-vdW": [0.66, 1.16, 2.5, 4.5, 5.8], "RPBE": [0.69, 1.21, 2.0, 4.0, 5.5], "bonds_at_the_saddle": "C–H 1.81 Å", "log10_prefactor": 14.7}], "CO*": [{"step": "CO* → CO(g)", "values": "as above"}, {"step": "CO* → C* + O*", "rev-vdW-DF2": [0.54, 2.28, -11.9, -7.7, -4.8], "r²SCAN+rVV10": [0.79, 2.39, -13.0, -8.7, -5.6], "optB88-vdW": [0.55, 2.31, -12.1, -7.9, -5.0], "RPBE": [0.97, 2.62, -15.5, -10.7, -7.3], "bonds_at_the_saddle": "C–O 1.80 Å", "log10_prefactor": 12.4}]}, "the_precursor_alone": {"about": "One dose and purge of the precursor on the clean face at 400 °C, in rev-vdW-DF2's simulation.", "gases_given_off_less_taken_up_per_nm2": {"CO(g)": 6.7, "H2(g)": 6.7, "CoCp(CO)2(g)": -3.4, "C2H2(g)": 0.14, "CpH(g)": 0.016}, "left_on_each_nm2": {"C*": 4.0, "CCHCC*": 3.1}, "one_of_its_routes": "CoCp(CO)2(g) → Co(s) + CCHCC* + 2 CO(g) + 2 H2(g) + C*", "steps": [{"step": "CoCp(CO)2(g) → CoCp(CO)2*", "values": "as above"}, {"step": "CoCp(CO)2* → CoCp(CO)* + CO*", "values": "as above"}, {"step": "CoCp(CO)* → Co(Cp)* + CO*", "values": "as above"}, {"step": "Co(Cp)* → Co* + (Cp)*", "values": "as above"}, {"step": "(Cp)* → CHCHCHCHCH*", "values": "as above"}, {"step": "CHCHCHCHCH* → CHCHCHCHC* + H*", "rev-vdW-DF2": [-0.18, 0.32, 10.5, 11.0, 11.4], "r²SCAN+rVV10": [0.11, 0.69, 6.6, 7.8, 8.6], "optB88-vdW": [-0.21, 0.32, 10.5, 11.0, 11.4], "RPBE": [-0.18, 0.37, 10.0, 10.6, 11.0], "bonds_at_the_saddle": "C–H 1.63 Å", "log10_prefactor": 13.9}, {"step": "CHCHCHCHC* → CHCHCCHC* + H*", "rev-vdW-DF2": [0.07, 0.57, 8.5, 9.3, 9.9], "r²SCAN+rVV10": [0.12, 0.66, 7.5, 8.5, 9.2], "optB88-vdW": [0.15, 0.66, 7.5, 8.5, 9.2], "RPBE": [0.22, 0.74, 6.7, 7.8, 8.6], "bonds_at_the_saddle": "C–H 1.63 Å", "log10_prefactor": 14.3}, {"step": "CHCHCCHC* → CHCCHC* + CH*", "rev-vdW-DF2": [0.11, 1.13, 1.8, 3.9, 5.3], "r²SCAN+rVV10": [0.35, 1.35, -0.5, 1.9, 3.6], "optB88-vdW": [0.16, 1.21, 1.0, 3.2, 4.7], "RPBE": [0.17, 1.21, 0.9, 3.1, 4.7], "bonds_at_the_saddle": "C–C 1.97 Å", "log10_prefactor": 13.8}, {"step": "CHCCHC* → CCHCC* + H*", "rev-vdW-DF2": [0.37, 1.17, 2.4, 4.4, 5.8], "r²SCAN+rVV10": [0.25, 1.31, 0.9, 3.1, 4.7], "optB88-vdW": [0.38, 1.19, 2.2, 4.2, 5.6], "RPBE": [0.41, 1.26, 1.5, 3.6, 5.1], "bonds_at_the_saddle": "C–H 1.69 Å", "log10_prefactor": 14.7}, {"step": "CO* → CO(g)", "times": "2", "values": "as above"}, {"step": "CH* → C* + H*", "values": "as above"}, {"step": "2 H* → H2*, with no saddle by assumption", "times": "2", "note": "Many starts of H2* fell apart as they relaxed on the learned potential PET-MAD, so the simulation lets it split and rejoin with no saddle, beside any path that has one. DFT didn't test that.", "reaction_energy_eV": {"rev-vdW-DF2": 0.81, "r²SCAN+rVV10": 0.94, "optB88-vdW": 0.78, "RPBE": 0.78}}, {"step": "H2* → H2(g)", "times": "2", "rev-vdW-DF2": [0.29, 0.29, 11.6, 12.0, 12.3], "r²SCAN+rVV10": [0.34, 0.34, 11.0, 11.6, 11.9], "optB88-vdW": [0.22, 0.22, 12.4, 12.7, 12.9], "RPBE": [0.02, 0.02, 13.0, 13.1, 13.1], "log10_prefactor": 14.6}, {"step": "Co* → Co(s)", "values": "as above"}]}, "by_thermodynamics": {"about": "Each reactant's most favourable overall reaction by itself or with the film, whatever its rate, among the calculated solids and this network's gases, by rev-vdW-DF2's free energy at 300 °C.", "CoCp(CO)2": {"reaction": "CoCp(CO)2(g) → Co(s) + 19/4 C(s) + CO2(g) + 5/4 CH4(g)", "electronic energy, and free energy at 200, 300 and 400 °C with each gas at 1 bar, in eV": {"rev-vdW-DF2": [-3.09, -3.58, -3.67, -3.76], "r²SCAN+rVV10": [-3.39, -3.88, -3.97, -4.06], "optB88-vdW": [-3.12, -3.61, -3.7, -3.79], "RPBE": [-2.35, -2.84, -2.94, -3.02]}, "agreement": "The functionals agree on the sign at 300 °C, where they differ by up to 1.03 eV, or 29% of its mean size."}, "(CH3)2NNH2": {"reaction": "(CH3)2NNH2(g) → N2(g) + 2 CH4(g)", "electronic energy, and free energy at 200, 300 and 400 °C with each gas at 1 bar, in eV": {"rev-vdW-DF2": [-1.71, -3.26, -3.54, -3.81], "r²SCAN+rVV10": [-1.76, -3.32, -3.59, -3.87], "optB88-vdW": [-1.83, -3.38, -3.66, -3.94], "RPBE": [-2.3, -3.86, -4.13, -4.41]}, "agreement": "The functionals agree on the sign at 300 °C, where they differ by up to 0.59 eV, or 16% of its mean size."}}, "decomposition_in_the_gas": {"method": "Single points in Gaussian bases in our DFT code, on PBE0-D3(BJ) structures, for the single steps that a search with the learned potential OrbMol-v2 found likeliest. Saddles have transition-state theory's rates, and bonds that break without one a ceiling, from rejoining at every collision. The rates are for 10 Pa of the vapour in 100 Pa of N2, and are forward ones alone, so less is lost where the products rejoin. Surfaces, chains and routes of several steps aren't counted, and can be far faster. Against 5 measured rates of silanes' and aluminium alkyls' eliminations at high pressure, the rates were off by a mean factor of 18.1 in ωB97M-V, 19.8 in PBE0-D3(BJ) and 86.0 in r²SCAN-D4. As free-energy barriers, in ωB97M-V, 8 differences between them of over 0.2 eV (0.68 on average) were 29% off, and 100% had the right sign. So ωB97M-V missed our pass mark (tenfold, with differences under 50% off and 85% right in sign). No transition metal's rate was checked, nor the slowing at low pressure. These rates aren't in the simulation.", "CoCp(CO)2": {"fastest_at_400_°C": "CoCp(CO)2 → CoCp(CO) + CO", "doubts": ["Some of these results are doubtful; see the notes after them."], "log10 of a ceiling on the calculated channels' forward rate per second at 200, 300 and 400 °C": {"ωB97M-V": [4.1, 5.4, 6.0], "PBE0-D3(BJ)": [2.8, 4.5, 5.5], "r²SCAN-D4": [-2.6, 1.0, 3.4], "ωB97M(2)": [-14.5, -8.8, -4.8], "CCSD(T)": [-1.1, 2.2, 4.2]}, "notes_on_the_results": {"doubts": ["The fastest channel, CoCp(CO)2 → CoCp(CO) + CO, needs a change of spin, so its real rate may be lower by many powers of ten.", "ωB97M-V's energy of CoCp(CO)2 → CoCp(CO) + CO is 66 kJ/mol below CCSD(T)'s 187 (both electronic), so the main value is unsure.", "The energy of CoCp(CO)2 → CoCp(CO) + CO by ωB97M(2) lies 108 kJ/mol outside the other functionals' 121 to 201 (all electronic). Either side may be wrong."]}}, "(CH3)2NNH2": {"fastest_at_400_°C": "(CH3)2NNH2 → N(CH3)2 + NH2", "log10 of a ceiling on the calculated channels' forward rate per second at 200, 300 and 400 °C": {"ωB97M-V": [-9.6, -4.9, -1.7], "PBE0-D3(BJ)": [-8.5, -4.0, -1.1], "r²SCAN-D4": [-6.3, -2.5, 0.1], "ωB97M(2)": [-10.2, -5.3, -2.0], "CCSD(T)": [-9.4, -4.7, -1.6]}}}}, "simulated_growth": {"about": "Simulated every 25 °C. Growth is the metal's atoms a nm² in the last cycle, and counts from 0.15. It's unlimited, as in chemical vapour deposition, if it's over 30 or if a dose of the precursor by itself still deposits over a quarter as much after 200 to 1,900 s of it, on the shared steps, which lack any traps or routes that this cycle's add. That deposit may then still be changing, by tenfold or more. What one reactant deposits otherwise is named at about that share, and etching is a net loss of the metal. Such rates assume an endless supply of gas. Self-limited growth needn't be saturated, since the cycle may clear the residues that stop a reactant by itself. A window is where growth is self-limited, the metal's share of the deposit is within 9 at.% of the film's, the precursor doesn't go on depositing with its residues, and no foreign solid is named. One is named only if it's favoured at the end of every dose (in unlimited growth, of the precursor's), among the elements and the incomplete set of compounds, nearly all binary, that were calculated. The face also has to hold over one atom a nm² of each of its foreign elements, even if only in whole ligands, so a solid may be favoured within a window too. Of several, the one that gains most for each of its atoms is named, though another may be more stable. All four functionals put every checked deposition from a halide, a carbonyl or RuO4 too far uphill, by about half of its enthalpy's mean size, so a lack of growth, or etching, may be false even where they agree.", "doubt": "With no Hubbard U, rev-vdW-DF2 forms CoO from its elements with a static energy of -1.58 eV, 32% less in size than r²SCAN+rVV10's -2.33, so it may miss an oxide. The precursor's carbon has no sink in the model's main runs, so any that stays shuts the face, and limits the growth by assumption. A lack of deposition by the precursor alone, or a window's upper end, is therefore no sign that it's stable. In the other limit, if its carbon can also become graphite with no barrier, which may be too easy, the precursor alone first goes on depositing at 225 °C in rev-vdW-DF2. Only bare C atoms and chains become graphite, so any other fragments can jam the face, and delay that by over 100 K. Near or below the simulated amounts of C*, DFT's layers rebuild the face or react, so their saturation is unsure, and a real face may go on reacting.", "rev-vdW-DF2": {"outcomes": {"50 to 650 °C": "no growth of Co, with solid C favoured"}, "°C": [100, 150, 200, 250, 300, 350, 400], "Co in a cycle": [0, 0, 0, 0, 0, 0, 0], "Co from the precursor alone, with no sink for its carbon": [0, 0, 0, 0, 0, 0, 0], "Co from the precursor alone, if its residues can form solids, and its carbon graphite, with no barrier": [0, 0, 0.018, 4.1, 6.5, 16, 150], "C left in broken ligands by its first dose": [9.5, 17, 17, 17, 16, 16, 16], "at_400_°C_where_the_cycles_give_no_growth": {"left_on_each_nm2": {"C*": 6.3, "CCHCC*": 2.4}}}, "r²SCAN+rVV10": {"outcomes": {"50 to 650 °C": "no growth of Co, with solid C favoured"}, "°C": [100, 150, 200, 250, 300, 350, 400], "Co in a cycle": [0, 0, 0, 0, 0, 0, 0], "Co from the precursor alone, with no sink for its carbon": [0, 0, 0, 0, 0, 0, 0], "Co from the precursor alone, if its residues can form solids, and its carbon graphite, with no barrier": [0, 0, 0, 0.029, 6.4, 10, 55], "earlier_cycles_that_did_grow_where_the_last_doesn't,_if_ten_or_more": {"75 °C": 21}, "C left in broken ligands by its first dose": [11, 18, 18, 18, 17, 17, 17], "at_400_°C_where_the_cycles_give_no_growth": {"left_on_each_nm2": {"CCHCC*": 3.6, "C*": 1.8, "C2*": 0.36}, "most_limiting_step": "The face is still slowly filling with C, of which the doses remove less than they bring."}}, "optB88-vdW": {"outcomes": {"50 to 650 °C": "no growth of Co, with solid C favoured"}, "°C": [100, 150, 200, 250, 300, 350, 400], "Co in a cycle": [0, 0, 0, 0, 0, 0, 0], "Co from the precursor alone, with no sink for its carbon": [0, 0, 0, 0, 0, 0, 0], "Co from the precursor alone, if its residues can form solids, and its carbon graphite, with no barrier": [0, 0, 0, 0.14, 4.4, 17, 150], "C left in broken ligands by its first dose": [10, 17, 17, 17, 17, 16, 16], "at_400_°C_where_the_cycles_give_no_growth": {"left_on_each_nm2": {"C*": 4.5, "CCHCC*": 3.0}}}, "RPBE": {"outcomes": {"50 °C": "no growth of Co", "75 to 650 °C": "no growth of Co, with solid C favoured"}, "°C": [100, 150, 200, 250, 300, 350, 400], "Co in a cycle": [0.0097, 0.011, 0.011, 0, 0, 0, 0.02], "Co from the precursor alone, with no sink for its carbon": [0, 0.023, 0.014, 0.015, 0, 0, 0], "Co from the precursor alone, if its residues can form solids, and its carbon graphite, with no barrier": [0, 0.023, 0.014, 0.079, 0.82, 3.6, 32], "still_changing_in_the_last_cycle": "375 to 400 and 625 to 650 °C", "C left in broken ligands by its first dose": [0.02, 1.2, 10, 8.2, 7.4, 8.8, 9.8], "at_400_°C_where_the_cycles_give_no_growth": {"left_on_each_nm2": {"CCHCC*": 3.3, "C*": 2.6, "C2*": 0.22}}}, "rev-vdW-DF2, if every adsorbate crowds every other": {"50 to 650 °C": "no growth of Co, with solid C favoured"}}, "one_simulated_cycle": {"about": "Cycle 100 of rev-vdW-DF2's simulation at 400 °C, on each nm². Only the largest amounts are given.", "doses": [{"dose": "CoCp(CO)2", "gases_given_off_less_taken_up": {}, "left_after_its_purge": {"C*": 6.3, "CCHCC*": 2.4}}, {"dose": "(CH3)2NNH2", "gases_given_off_less_taken_up": {}, "left_after_its_purge": {"C*": 6.3, "CCHCC*": 2.4}}]}, "simulated_window_up_to_400_°C": {"rev-vdW-DF2": "none", "r²SCAN+rVV10": "none", "optB88-vdW": "none", "RPBE": "none", "agreement": "No functional has one.", "rev-vdW-DF2, if every adsorbate crowds every other": "none", "rev-vdW-DF2, if the steps whose tops weren't found have no barrier": "none"}}